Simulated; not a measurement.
{"formula": "Y2AgAu3Al4", "space_group": "P-4m2", "property": "surface energy and work function", "of": {"face": "(0 0 1)", "terminations": ["Y, with Au at 1.23 Å beneath it as cut", "Al, with AgAu at 1.42 Å beneath it as cut"]}, "method": {"name": "r²SCAN on a slab", "program": "dft", "known_error": "In our r²SCAN tests, work functions were 0.2 eV too low on average and up to 0.7 (37 faces of 16 crystals), and five elements' mean surface energies within 21% of measurement; compounds' are untested."}, "notes": ["The surface stress is rough: in our test on one face of a metal, it went from 0.8 to 1.9 N/m with the mesh and the thickness.", "The cut breaks 21.7 Y–Al (3.28 Å), 10.9 Y–Ag (3.41 Å), 10.9 Y–Au (3.41 Å) and 5.4 Au–Al (2.46 Å) bonds per nm², for the two new faces together.", "The slab's two sides differ, so its energy and stress are their means, and any pair of numbers is in the order of the terminations.", "The slab is bare and stoichiometric. A learned potential (PET-OMat) chose its cut and starting positions, from which r²SCAN relaxed it, with its middle held. A reconstruction may have been missed, and no other thickness was tried.", "The values leave out spin–orbit coupling."], "structure": {"cell": {"a": 4.289, "c": 10.596}, "sites": [["Y", "2g", 0, 0.5, 0.2508], ["Ag", "1a", 0, 0, 0], ["Au", "1b", 0.5, 0.5, 0], ["Au", "2g", 0, 0.5, 0.6336], ["Al", "1c", 0.5, 0.5, 0.5], ["Al", "1d", 0, 0, 0.5], ["Al", "2g", 0, 0.5, 0.8659]], "relaxed_in": "r²SCAN", "starting_structure": "a calculated one from the Alexandria database", "slab": {"atoms": 10, "thickness_A": 10.6, "surface_cell": {"a": 4.29, "b": 4.29, "gamma": 90.0}}}, "values": {"mean_surface_energy_J_per_m2": 1.46, "work_function_eV": [2.9, 3.97], "mean_tensile_surface_stress_averaged_over_directions_N_per_m": 1.0, "outer_atoms_move_out_from_slab_middle_A": [{"Y": -0.36}, {"Al": -0.06}]}, "ground_state": {"method": "r²SCAN", "program": "dft", "energy_above_hull_meV_per_atom": 0, "magnetic_order": "none"}, "notes_on_the_results": {"notes": ["Another cut of this face gives 1.4 J/m²."]}, "run_times": {"this_property": ["The learned potential PET-OMat, first guess at the structure, which DFT may not use (10 atoms): 8 s on 4 vCPUs (AMD EPYC).", "The learned potential PET-OMat, screening and relaxations of candidate slabs, 3 runs (at most 112 atoms): from 28 s (1 face) to 6.7 min (12 faces) on 16 vCPUs (AMD EPYC), summing to 7.7 min.", "r²SCAN relaxation in a fixed cell, 4 runs (cell with vacuum): from 21 s (10 atoms, 81 k-points, 4 steps) to 97 s (40 atoms, 18 k-points, 5 steps) on 16 vCPUs, summing to 3.6 min.", "r²SCAN single point, 7 runs: from 12 s (10 atoms, 1,183 k-points) to 66 s (30 atoms, 78 k-points, cell with vacuum) on 16 vCPUs, summing to 4.1 min.", "r²SCAN single point (10 atoms, 169 k-points, cell with vacuum): 25 s on 4 vCPUs (AMD EPYC).", "Together these used 4.1 vCPU-hours.", "These runs were for 4 cuts of its faces together."]}}